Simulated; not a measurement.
{"formula": "SrIn2O4", "space_group": "Pnma", "property": "surface energy and band edges", "of": {"face": "(1 0 0)", "termination": "Sr, with O at 0.37 Å beneath it as cut"}, "method": {"name": "r²SCAN on a slab, with HSE06 for the band edges that are marked so", "program": "dft", "known_error": "In our tests on ten faces, ionisation energies were on average 0.4 eV off in HSE06 and 0.8 in r²SCAN, and up to 1.1 and 1.7 too low (MgO), and seven faces' affinities 0.3 and 0.4 eV off on average, and up to 0.9 and 1.2; the surface energy is untested."}, "notes": ["The band edges are the crystal's own, and leave out the face's states in the gap.", "The cut parts a slightly buckled plane of atoms, and a face that ends in the whole plane can have very different values.", "The cut breaks 15.9 Sr–O (2.54 to 2.74 Å) and 5.3 In–O (2.20 Å) bonds per nm², for the two new faces together.", "The slab is bare and stoichiometric. A learned potential (PET-OMat) chose its cut and starting positions, from which r²SCAN relaxed it, with its middle held. A reconstruction may have been missed.", "The remaining notes are on the crystal's structure and ground state.", "The gap in r²SCAN is typically 20 to 30% too narrow, by our tests."], "structure": {"cell": {"a": 9.85, "b": 3.276, "c": 11.531}, "sites": [["Sr", "4c", 0.2442, 0.25, 0.1526], ["In", "4c", 0.0695, 0.25, 0.3887], ["In", "4c", 0.0812, 0.25, 0.8939], ["O", "4c", 0.0805, 0.25, 0.5745], ["O", "4c", 0.2933, 0.25, 0.8334], ["O", "4c", 0.3792, 0.25, 0.5211], ["O", "4c", 0.4774, 0.25, 0.2828]], "relaxed_in": "r²SCAN", "starting_structure": "a measured one from the Crystallography Open Database", "slab": {"atoms": 84, "thickness_A": 29.6, "surface_cell": {"a": 3.28, "b": 11.53, "gamma": 90.0}}}, "values": {"surface_energy_J_per_m2": 1.33, "ionisation_energy_eV": 4.69, "electron_affinity_eV": 2.1, "ionisation_energy_hse06_eV": 5.3, "electron_affinity_hse06_eV": 1.84, "gap_at_face_eV": 2.06, "filled_surface_states_above_valence_top_eV": 0.36, "empty_surface_states_below_conduction_bottom_eV": 0.17, "tensile_surface_stress_averaged_over_directions_N_per_m": 0.1, "outer_atoms_move_out_from_slab_middle_A": {"Sr": -0.22}}, "ground_state": {"method": "r²SCAN", "program": "dft", "energy_above_hull_meV_per_atom": 0, "magnetic_order": "none"}, "run_times": {"this_property": ["The learned potential PET-OMat, first guess at the structure, which DFT may not use (28 atoms): 8 s on 4 vCPUs (Intel Xeon).", "The learned potential PET-OMat, screening and relaxations of candidate slabs, 4 runs: from 83 s (at most 128 atoms, 1 face) to 7.1 min (at most 128 atoms, 13 faces) on 16 vCPUs, summing to 13 min.", "r²SCAN relaxation in a fixed cell, 6 runs (10 k-points, cell with vacuum): from 46 s (28 atoms, 4 steps) to 13 min (84 atoms, 6 steps) on 16 vCPUs, summing to 28 min.", "r²SCAN single point, 7 runs: from 12 s (28 atoms, 63 k-points) to 2.1 min (56 atoms, 8 k-points, cell with vacuum) on 4 vCPUs (AMD EPYC), summing to 5.3 min.", "r²SCAN single point, 5 runs (cell with vacuum): from 27 s (56 atoms, 14 k-points) to 2.1 min (84 atoms, 14 k-points) on 16 vCPUs (AMD EPYC), summing to 6.1 min.", "r²SCAN single point with band energies, 3 runs (bands at 23 k-points, cell with vacuum): from 2.4 min (56 atoms, 21 k-points) to 5.7 min (84 atoms, 14 k-points) on 16 vCPUs (AMD EPYC), summing to 12 min.", "r²SCAN single point with band energies (28 atoms, 24 k-points, bands at 1 k-point): 12 s on 4 vCPUs (AMD EPYC).", "HSE06 single point with band energies (28 atoms, 24 k-points, bands at 3 k-points): 2.7 min on 16 vCPUs (Intel Xeon).", "HSE06 single point, 3 runs (cell with vacuum): from 4.7 min (28 atoms, 8 k-points) to 19 min (56 atoms, 8 k-points) on 16 vCPUs (AMD EPYC), summing to 37 min.", "Together these used 27 vCPU-hours.", "These runs were for 3 cuts of its faces together."]}}